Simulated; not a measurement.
{"formula": "Ba3BiAs", "space_group": "Cmmm", "property": "band gap", "method": {"name": "HSE06, without phonons or spin–orbit coupling, but for the values that name the coupling", "program": "dft", "known_error": "In our tests on 27 semiconductors to which it gave under 1 eV, HSE06 missed the measured gap by 0.2 eV on average."}, "notes": ["The change that spin–orbit coupling makes to the gap is from HSE06 made self-consistent with it.", "In our tests on 16 gaps under 4 eV, HSE06 with the coupling was 0.2 eV narrower than measured on average, and it can be 1 eV narrower in an ionic crystal."], "caution": "Some of these results are doubtful; see the notes after them.", "values": {"band_gap_eV": 0.12, "gap_type": "direct", "valence_top_at": "Γ", "conduction_bottom_at": "Γ", "least_direct_gap_eV": 0.12, "band_gap_with_spin_orbit_eV": 0.0}, "structure": {"cell": {"a": 11.194, "b": 16.397, "c": 4.761}, "sites": [["Ba", "4i", 0, 0.3454, 0], ["Ba", "8q", 0.189, 0.1177, 0.5], ["Bi", "2a", 0, 0, 0], ["Bi", "2c", 0.5, 0, 0.5], ["As", "4e", 0.25, 0.25, 0]], "relaxed_in": "r²SCAN+rVV10", "starting_structure": "a calculated one from the Alexandria database"}, "ground_state": {"method": "r²SCAN+rVV10", "program": "dft", "energy_above_hull_meV_per_atom": 98, "band_gap_eV": 0.0, "band_gap_with_spin_orbit_eV": 0.0, "magnetic_order": "none"}, "notes_on_the_results": {"notes": ["With the coupling, any gap is under 0.05 eV.", "The remaining notes are on the crystal's structure and ground state.", "The crystal lies 98 meV per atom above another structure of this formula, one from our own calculations in space group Pnma.", "The ground state's bands, in r²SCAN+rVV10, touch or overlap only slightly, and that functional can close a real gap."]}, "run_times": {"this_property": ["HSE06 single point with band energies, 3 runs (10 atoms, 54 k-points): from 25 s (bands at 5 k-points) to 34 s (bands at 4 k-points) on 32 vCPUs, summing to 85 s.", "HSE06 single point with band energies, 6 runs (10 atoms): from 16 s (12 k-points, bands at 3 k-points) to 31 s (24 k-points, bands at 5 k-points) on 16 vCPUs (AMD EPYC), summing to 2.2 min.", "HSE06+SOC single point with band energies, 3 runs (10 atoms, 24 k-points): from 96 s (bands at 2 k-points) to 5.7 min (bands at 14 k-points) on 32 vCPUs, summing to 10 min.", "Together these used 6.8 vCPU-hours."]}}